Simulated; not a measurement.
{"formula": "MgHfRhIr", "space_group": "F-43m", "property": "relaxed structure and formation energy", "method": {"name": "r²SCAN", "program": "dft", "known_error": "On alloys and other crystals with few anions or none in our tests, it missed measured formation enthalpies by 0.05 eV per atom and volumes by 1.5% on average. Its competing phases and elements may have used one too. Put on one zero, their energies agreed within 0.13 meV per atom in nine of ten, but about one magnetic run in fifty ended in another state."}, "notes": ["A learned potential took the relaxation's first steps, and DFT finished it. No distortion of lower symmetry was looked for, except any that an order of spins or orbitals brings, so the crystal may be unstable against one.", "The values with spin–orbit coupling rest on a further run, with no atom moved. All the others leave it out.", "The hull is built from a list of measured and predicted phases of these elements, in the same method. Most of those were relaxed by a learned potential and then loosely by DFT, which in a few left the potential's cell as it was.", "In our tests the cohesive energies of 22 transition metals missed by 0.4 eV per atom on average, and a compound carries its elements' errors in proportion.", "The states at the Fermi level are averaged over about 0.1 eV.", "Our list of phases has no other structure of this formula, so none was compared."], "values": {"formation_energy_eV_per_atom": -0.916, "energy_above_hull_meV_per_atom": 0, "cohesive_energy_eV_per_atom": 6.08, "band_gap_eV": 0.0, "states_at_fermi_level_per_eV_per_atom": 0.14, "unenhanced_sommerfeld_coefficient_mJ_per_K2_per_mol_of_atoms": 0.33, "density_g_per_cm3": 12.98, "volume_Å3_per_atom": 15.92, "magnetic_order": "none", "formation_energy_with_spin_orbit_eV_per_atom": -0.912, "band_gap_with_spin_orbit_eV": 0.0, "states_at_fermi_level_with_spin_orbit_per_eV_per_atom": 0.11, "dimensions_of_bonding": 3, "is_polar": false, "nearest_neighbours_Å": {"Hf–Rh": 2.75, "Mg–Ir": 2.75, "Mg–Rh": 2.75}, "neighbours": {"Mg": "4 Rh at 2.75 Å, 4 Ir at 2.75 Å and 6 Hf at 3.17 Å", "Hf": "4 Rh at 2.75 Å, 4 Ir at 2.75 Å and 6 Mg at 3.17 Å", "Rh": "4 Mg at 2.75 Å, 4 Hf at 2.75 Å and 6 Ir at 3.17 Å", "Ir": "4 Mg at 2.75 Å, 4 Hf at 2.75 Å and 6 Rh at 3.17 Å"}, "lowest_mixture_of_other_formulas": [{"formula": "MgHfIr2", "space_group": "Fm-3m", "share_of_atoms": 0.5, "formation_energy_eV_per_atom": -0.908, "structure_is_from": "the Materials Project"}, {"formula": "MgHfRh2", "space_group": "Fm-3m", "share_of_atoms": 0.5, "formation_energy_eV_per_atom": -0.906, "structure_is_from": "the Materials Project"}], "energy_above_that_mixture_meV_per_atom": -9}, "structure": {"cell": {"a": 6.34}, "sites": [["Mg", "4a", 0, 0, 0], ["Hf", "4b", 0.5, 0.5, 0.5], ["Rh", "4c", 0.25, 0.25, 0.25], ["Ir", "4d", 0.75, 0.75, 0.75]], "relaxed_in": "r²SCAN", "before_relaxation": {"source": "a calculated one from the Open Quantum Materials Database", "space_group": "F-43m", "cell": {"a": 6.372}, "sites": [["Mg", "4a", 0, 0, 0], ["Hf", "4b", 0.5, 0.5, 0.5], ["Rh", "4c", 0.25, 0.25, 0.25], ["Ir", "4d", 0.75, 0.75, 0.75]]}}, "notes_on_the_results": {"notes": ["The formation energy is relative to hcp Mg, hcp Hf, fcc Rh and fcc Ir.", "The relaxed crystal is itself among the listed phases, one from Alexandria.", "No lower state came from starting with parallel spins.", "It has no gap, as the valence and conduction bands overlap, by at least 0.49 eV.", "With spin–orbit coupling it has no gap, as the valence and conduction bands overlap by at least 0.27 eV. Without it there is none, as they overlap by at least 0.49 eV. The two overlaps come from different k-points, so a change in them needn't all be the coupling's."]}, "run_times": {"relaxation_and_ground_state": ["The learned potential PET-MAD, first guess at the structure, which DFT may not use (4 atoms): 15 s on 4 vCPUs (AMD EPYC).", "r²SCAN single point, 4 runs (4 atoms): from 5 s (8×8×8 k-mesh, light settings) to 9 s (8×8×8 k-mesh, spin-polarised, light settings) on 4 vCPUs (AMD EPYC), summing to 29 s.", "r²SCAN relaxation, 2 runs (4 atoms): 10 s (9×9×9 k-mesh, 3 steps) and 18 s (15×15×15 k-mesh, 4 steps) on 4 vCPUs (AMD EPYC).", "r²SCAN single point with band energies, 4 runs (4 atoms, 9×9×9 k-mesh): from 7 s (bands at 14 k-points) to 17 s (bands at 378 k-points) on 4 vCPUs (AMD EPYC), summing to 41 s.", "r²SCAN single point with density of states (4 atoms, 13×13×13 k-mesh): 11 s on 4 vCPUs (AMD EPYC).", "r²SCAN+SOC single point with density of states (4 atoms, 13×13×13 k-mesh): 12 s on 16 vCPUs (AMD EPYC).", "r²SCAN+SOC single point with band energies (4 atoms, 13×13×13 k-mesh, bands at 9 k-points): 33 s on 4 vCPUs (AMD EPYC).", "Together these used 14 vCPU-minutes."]}}